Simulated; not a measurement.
{"formula": "FeNb3Se10", "space_group": "Pm", "property": "electric field gradients and quadrupole couplings", "method": {"name": "r²SCAN+rVV10", "program": "dft", "known_error": "In our tests on 74 crystals, none a known magnet or with a U, 83 quadrupole couplings lay typically 10% from the measured ones, but small ones can be far off, and in four salts with nearly degenerate d orbitals Fe's Mössbauer splittings were mostly 1.6 to 3 times too large."}, "notes": ["The gradients are for atoms at rest. Vzz is the tensor's principal value of largest size. A coupling is the size of eQVzz/h, for the isotope's tabulated quadrupole moment Q (Stone, IAEA, INDC(NDS)-0833, 2021). A site's number counts its element's sites in the structure's order.", "The gradients are those of the magnetic state, whose order, uneven filling of the orbitals or slight distortion can give a site a gradient or an asymmetry that the structure's symmetry forbids. Where it makes a site's atoms differ, the largest is given. An NQR line leaves out the hyperfine field of that order, which would split it.", "The remaining notes are on the crystal's structure and ground state.", "Without a U, r²SCAN+rVV10 can turn an insulating sulfide or selenide with moments into a metal, as r²SCAN did GaV₄S₈ in our tests, though most such metals had no gap in HSE06 either.", "r²SCAN+rVV10 can give a metal moments that are too large, or that the real one lacks, and can choose the wrong order."], "caution": "Some of these results are doubtful; see the notes after them.", "values": {"sites": {"Fe": {"Vzz_1e21_V_per_m2": -5.74, "asymmetry": 0.57}, "Nb1": {"Vzz_1e21_V_per_m2": 3.07, "asymmetry": 0.3, "Vzz_axis": "along b", "isotope": "93Nb", "quadrupole_coupling_size_MHz": 23.8, "highest_NQR_line_MHz": 3.93}, "Nb2": {"Vzz_1e21_V_per_m2": -4.71, "asymmetry": 0.39, "Vzz_axis": "at 42° to its shortest bond (to Se)", "isotope": "93Nb", "quadrupole_coupling_size_MHz": 36.5, "highest_NQR_line_MHz": 6.0}, "Nb3": {"Vzz_1e21_V_per_m2": 2.19, "asymmetry": 0.74, "Vzz_axis": "along b", "isotope": "93Nb", "quadrupole_coupling_size_MHz": 16.9, "highest_NQR_line_MHz": 2.69}, "Se1": {"Vzz_1e21_V_per_m2": -6.95, "asymmetry": 0.49}, "Se2": {"Vzz_1e21_V_per_m2": -6.62, "asymmetry": 1.0}, "Se3": {"Vzz_1e21_V_per_m2": 38.6, "asymmetry": 0.07}, "Se4": {"Vzz_1e21_V_per_m2": 36.5, "asymmetry": 0.07}, "Se5": {"Vzz_1e21_V_per_m2": 7.22, "asymmetry": 0.02}, "Se6": {"Vzz_1e21_V_per_m2": -4.1, "asymmetry": 0.99}, "Se7": {"Vzz_1e21_V_per_m2": -11.0, "asymmetry": 0.04}, "Se8": {"Vzz_1e21_V_per_m2": 37.7, "asymmetry": 0.07}, "Se9": {"Vzz_1e21_V_per_m2": 39.6, "asymmetry": 0.01}, "Se10": {"Vzz_1e21_V_per_m2": -10.5, "asymmetry": 0.52}}}, "structure": {"cell": {"a": 9.205, "b": 3.506, "c": 10.568, "beta": 115.05}, "sites": [["Fe", "1a", 0, 0, 0], ["Nb", "1a", 0.2751, 0, 0.5551], ["Nb", "1b", 0.0925, 0.5, 0.8252], ["Nb", "1b", 0.8316, 0.5, 0.2777], ["Se", "1a", 0.0475, 0, 0.2852], ["Se", "1a", 0.3084, 0, 0.8247], ["Se", "1a", 0.5988, 0, 0.149], ["Se", "1a", 0.7084, 0, 0.3954], ["Se", "1a", 0.8706, 0, 0.7378], ["Se", "1b", 0.059, 0.5, 0.5498], ["Se", "1b", 0.2094, 0.5, 0.0832], ["Se", "1b", 0.391, 0.5, 0.4325], ["Se", "1b", 0.5112, 0.5, 0.6775], ["Se", "1b", 0.8059, 0.5, 1.0082]], "relaxed_in": "r²SCAN+rVV10", "starting_structure": "a calculated one from the Materials Project"}, "ground_state": {"method": "r²SCAN+rVV10", "program": "dft", "energy_above_hull_meV_per_atom": 17, "magnetic_order": "ferrimagnetic", "kind_of_order_is_decided_in_this_method": false}, "notes_on_the_results": {"notes": ["By Löwdin's projections, Nb1's d orbitals hold 4.05 electrons, and dxy + dx²−y² − (dxz + dyz)/2 − dz² is +0.07, with z along the axis of Vzz; Nb2's d orbitals hold 4.09 electrons, and dxy + dx²−y² − (dxz + dyz)/2 − dz² is −0.12, with z along the axis of Vzz; Nb3's d orbitals hold 4.04 electrons, and dxy + dx²−y² − (dxz + dyz)/2 − dz² is +0.05, with z along the axis of Vzz. These counts move charge from anions to cations, so they compare only between sites with like neighbours, and to about 0.03 electron. A positive imbalance makes Vzz more positive, but uneven p orbitals, which aren't counted, often outweigh it.", "At Fe, Se1, Se2, Se3, Se4, Se5, Se6, Se7, Se8, Se9 and Se10, a coarser mesh of k-points may change the gradient by up to a quarter, or by 0.04 × 10²¹ V/m² where it is small.", "Where the asymmetry is near 1, Vzz's sign and axis say little.", "The remaining notes are on the crystal's structure and ground state.", "The magnetic order is undecided, since the lowest states are too close to rank with confidence."]}, "run_times": {"this_property": ["r²SCAN+rVV10 single point with electric field gradients, 2 runs (14 atoms, spin-polarised): 4.9 min (280 k-points) and 5.5 min (600 k-points) on 16 vCPUs.", "r²SCAN+rVV10 single point (14 atoms, 280 k-points, spin-polarised): 4.0 min on 16 vCPUs (AMD EPYC).", "Together these used 3.8 vCPU-hours."]}}